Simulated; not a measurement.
{"material": "amorphous Si₀.₇Mg₀.₃O₁.₇ on 4H-SiC", "family": "amorphous insulators on GaN and silicon carbide", "design": {"channel": "4H-SiC", "host": "Si", "guest": "Mg", "share": 0.3, "nitrogen": 0}, "what": "one periodic stack of amorphous Si₀.₇Mg₀.₃O₁.₇ and 4H-SiC(0001), with two interfaces", "formula": "Mg12C120H24O80Si148", "method": "Quenched from the melt with the learned potential PET-MAD, and partly relaxed in r²SCAN with the channel's inner planes held. The barriers use this stack's line-up, HSE06 edges for the channel, and dielectric-dependent PBE0 edges for the vibrating glass. The channel is two mirrored halves, whose backs are capped with hydrogen and face each other across a gap.", "check_against_measurements": {"summary": "Barriers for holes were compared with 18 photoemission values from three groups, mostly of simple oxides on GaN. A change of insulator within one group's values was 0.63 eV off, against 1.03 eV for predicting no change, but among the metal oxides alone it was hardly better than predicting no change. Barriers for electrons failed the same check (1.6 eV off, no better than no change), and oxynitrides, the interface's own dipole and the other properties are unchecked.", "properties": {"barrier for holes": {"bar": "missed, with an error in a change of 0.63 eV, where 0.5 was allowed and predicting no change gives 1.03", "least_change_taken_as_resolved": "0.65 eV"}}, "failed": {"barrier for electrons": "an error in a change of 1.63 eV, against a bar of 0.50 and 1.60 for predicting no change"}}, "known_limit": "Against 12 measured cases on GaN and SiC, ten of this method's conduction edges were within about 0.8 eV, as often high as low. MgO's was about 3 eV too low, and that of an oxide of Al and Ti 1.5 eV too high. So a change in the barrier for electrons between insulators was no better than predicting none.", "caveats": ["By our own rule, a cell is partly crystallised if its cations' strongest Bragg peak is over half a perfect crystal's. Glassy ones have 0.15 to 0.4 of it, and some lie between.", "The hybrid's gaps of these glasses can miss those of real films by about 2 eV either way. Silica's is 9.9 eV against a measured 8.9 (Afanas'ev and Stesmans, 2000), and MgO's barriers on GaN are 2.3 eV for holes and 0.1 for electrons, against a measured 1.2 and 2.8 (Supardan and colleagues, 2019)."], "against_photoemission": "This very pair wasn't compared. In the check's SiO₂ on 4H-SiC, the insulator's conduction edge over the channel's valence edge is 0.13 eV above one group's measured value, and the barrier for holes is 0.88 eV above one group's measured value. This design may miss by another amount.", "quench_ps": 14.1, "partly_crystallised": false, "strongest_bragg_peak_of_the_cations": 0.22, "barriers_ev": {"electrons": 2.07, "holes": 3.236}, "r2scan_gap_at_one_k_point_ev": 2.761, "largest_force_left_ev_angstrom": 0.146, "structure_from_learned_potential": {"lattice_angstrom": [[9.228, 5.328, 0.0], [-9.228, 5.328, 0.0], [0.0, 0.0, 46.529]], "sites_fractional": [["Si", 0.0074, 0.5047, 0.591], ["Si", 0.1681, 0.835, 0.5914], ["Si", 0.0034, 0.0031, 0.5871], ["Si", 0.1704, 0.3343, 0.5889], ["Si", 0.3355, 0.6736, 0.5888], ["Si", 0.3325, 0.1678, 0.5869], ["Si", 0.5048, 0.5057, 0.591], ["Si", 0.6681, 0.8359, 0.5896], ["Si", 0.5039, 0.0109, 0.5884], ["Si", 0.6689, 0.3348, 0.5877], ["Si", 0.8326, 0.6694, 0.5896], ["Si", 0.8369, 0.1691, 0.589], ["C", 0.1677, 0.6705, 0.5759], ["C", 0.3329, 0.0005, 0.5754], ["C", 0.1674, 0.1689, 0.5737], ["C", 0.3361, 0.5036, 0.5767], ["C", 0.5039, 0.8411, 0.5758], ["C", 0.5013, 0.3367, 0.5757], ["C", 0.6678, 0.6698, 0.5753], ["C", 0.8352, 0.002, 0.5757], ["C", 0.6719, 0.1703, 0.5748], ["C", 0.8377, 0.5031, 0.5766], ["C", 0.0024, 0.835, 0.5763], ["C", 0.0033, 0.3364, 0.5766], ["Si", 0.1664, 0.6673, 0.5353], ["Si", 0.3326, 0.9991, 0.5348], ["Si", 0.1667, 0.1671, 0.534], ["Si", 0.334, 0.5006, 0.5355], ["Si", 0.5007, 0.8347, 0.5351], ["Si", 0.5002, 0.3345, 0.5349], ["Si", 0.6665, 0.667, 0.5351], ["Si", 0.8332, 1.0, 0.5348], ["Si", 0.6676, 0.1669, 0.5345], ["Si", 0.8346, 0.5008, 0.5354], ["Si", 0.0006, 0.8333, 0.5352], ["Si", 0.0006, 0.3342, 0.5353], ["C", 0.1667, 0.5, 0.5214], ["C", 0.3333, 0.8333, 0.5214], ["C", 0.1667, 1.0, 0.5214], ["C", 0.3333, 0.3333, 0.5214], ["C", 0.5, 0.6667, 0.5214], ["C", 0.5, 0.1667, 0.5214], ["C", 0.6667, 0.5, 0.5214], ["C", 0.8333, 0.8333, 0.5214], ["C", 0.6667, 1.0, 0.5214], ["C", 0.8333, 0.3333, 0.5214], ["C", 0.0, 0.6667, 0.5214], ["C", 0.0, 0.1667, 0.5214], ["Si", 0.1667, 0.5, 0.4807], ["Si", 0.3333, 0.8333, 0.4807], ["Si", 0.1667, 1.0, 0.4807], ["Si", 0.3333, 0.3333, 0.4807], ["Si", 0.5, 0.6667, 0.4807], ["Si", 0.5, 0.1667, 0.4807], ["Si", 0.6667, 0.5, 0.4807], ["Si", 0.8333, 0.8333, 0.4807], ["Si", 0.6667, 1.0, 0.4807], ["Si", 0.8333, 0.3333, 0.4807], ["Si", 0.0, 0.6667, 0.4807], ["Si", 0.0, 0.1667, 0.4807], ["C", 0.1667, 0.6667, 0.4672], ["C", 0.3333, 0.0, 0.4672], ["C", 0.1667, 0.1667, 0.4672], ["C", 0.3333, 0.5, 0.4672], ["C", 0.5, 0.8333, 0.4672], ["C", 0.5, 0.3333, 0.4672], ["C", 0.6667, 0.6667, 0.4672], ["C", 0.8333, 0.0, 0.4672], ["C", 0.6667, 0.1667, 0.4672], ["C", 0.8333, 0.5, 0.4672], ["C", 0.0, 0.8333, 0.4672], ["C", 0.0, 0.3333, 0.4672], ["Si", 0.1667, 0.6667, 0.4266], ["Si", 0.3333, 0.0, 0.4266], ["Si", 0.1667, 0.1667, 0.4266], ["Si", 0.3333, 0.5, 0.4266], ["Si", 0.5, 0.8333, 0.4266], ["Si", 0.5, 0.3333, 0.4266], ["Si", 0.6667, 0.6667, 0.4266], ["Si", 0.8333, 0.0, 0.4266], ["Si", 0.6667, 0.1667, 0.4266], ["Si", 0.8333, 0.5, 0.4266], ["Si", 0.0, 0.8333, 0.4266], ["Si", 0.0, 0.3333, 0.4266], ["C", 1.0, 0.5, 0.4132], ["C", 0.1667, 0.8333, 0.4132], ["C", 0.0, 0.0, 0.4132], ["C", 0.1667, 0.3333, 0.4132], ["C", 0.3333, 0.6667, 0.4132], ["C", 0.3333, 0.1667, 0.4132], ["C", 0.5, 0.5, 0.4132], ["C", 0.6667, 0.8333, 0.4132], ["C", 0.5, 1.0, 0.4132], ["C", 0.6667, 0.3333, 0.4132], ["C", 0.8333, 0.6667, 0.4132], ["C", 0.8333, 0.1667, 0.4132], ["Si", 1.0, 0.5, 0.3725], ["Si", 0.1667, 0.8333, 0.3725], ["Si", 0.0, 0.0, 0.3725], ["Si", 0.1667, 0.3333, 0.3725], ["Si", 0.3333, 0.6667, 0.3725], ["Si", 0.3333, 0.1667, 0.3725], ["Si", 0.5, 0.5, 0.3725], ["Si", 0.6667, 0.8333, 0.3725], ["Si", 0.5, 1.0, 0.3725], ["Si", 0.6667, 0.3333, 0.3725], ["Si", 0.8333, 0.6667, 0.3725], ["Si", 0.8333, 0.1667, 0.3725], ["C", 0.1667, 0.6667, 0.359], ["C", 0.3333, 0.0, 0.359], ["C", 0.1667, 0.1667, 0.359], ["C", 0.3333, 0.5, 0.359], ["C", 0.5, 0.8333, 0.359], ["C", 0.5, 0.3333, 0.359], ["C", 0.6667, 0.6667, 0.359], ["C", 0.8333, 0.0, 0.359], ["C", 0.6667, 0.1667, 0.359], ["C", 0.8333, 0.5, 0.359], ["C", 0.0, 0.8333, 0.359], ["C", 0.0, 0.3333, 0.359], ["H", 0.1667, 0.6667, 0.336], ["H", 0.3333, 0.0, 0.336], ["H", 0.1667, 0.1667, 0.336], ["H", 0.3333, 0.5, 0.336], ["H", 0.5, 0.8333, 0.336], ["H", 0.5, 0.3333, 0.336], ["H", 0.6667, 0.6667, 0.336], ["H", 0.8333, 0.0, 0.336], ["H", 0.6667, 0.1667, 0.336], ["H", 0.8333, 0.5, 0.336], ["H", 0.0, 0.8333, 0.336], ["H", 0.0, 0.3333, 0.336], ["Si", 0.9964, 0.4917, 0.9984], ["Si", 0.1591, 0.8314, 0.0023], ["Si", 0.9979, 0.9984, 0.0011], ["Si", 0.1686, 0.3374, 0.0022], ["Si", 0.3244, 0.6729, 0.9989], ["Si", 0.3366, 0.1687, 0.9994], ["Si", 0.4995, 0.5034, 0.9992], ["Si", 0.6635, 0.8361, 0.9971], ["Si", 0.4998, 0.006, 0.9993], ["Si", 0.6637, 0.3333, 0.0003], ["Si", 0.8305, 0.6681, 0.0007], ["Si", 0.8341, 0.1666, 0.0014], ["C", 0.1584, 0.663, 0.0135], ["C", 0.3309, 0.9994, 0.0135], ["C", 0.1677, 0.1677, 0.0125], ["C", 0.3328, 0.5073, 0.013], ["C", 0.497, 0.8357, 0.0113], ["C", 0.4989, 0.3358, 0.0139], ["C", 0.6653, 0.6709, 0.0126], ["C", 0.8299, 0.9979, 0.013], ["C", 0.6672, 0.1678, 0.0138], ["C", 0.833, 0.4998, 0.0119], ["C", 0.9956, 0.8333, 0.0157], ["C", 0.9996, 0.3325, 0.0149], ["Si", 0.1649, 0.6652, 0.0542], ["Si", 0.3334, 0.0003, 0.0541], ["Si", 0.1673, 0.1667, 0.054], ["Si", 0.3335, 0.5019, 0.0539], ["Si", 0.4996, 0.8336, 0.0533], ["Si", 0.4998, 0.3338, 0.0541], ["Si", 0.6665, 0.668, 0.0536], ["Si", 0.8321, 0.9987, 0.054], ["Si", 0.6666, 0.1667, 0.0542], ["Si", 0.8336, 0.4999, 0.0536], ["Si", 0.999, 0.8332, 0.0551], ["Si", 0.9999, 0.3336, 0.0548], ["C", 0.1667, 0.5, 0.0675], ["C", 0.3333, 0.8333, 0.0675], ["C", 0.1667, 1.0, 0.0675], ["C", 0.3333, 0.3333, 0.0675], ["C", 0.5, 0.6667, 0.0675], ["C", 0.5, 0.1667, 0.0675], ["C", 0.6667, 0.5, 0.0675], ["C", 0.8333, 0.8333, 0.0675], ["C", 0.6667, 1.0, 0.0675], ["C", 0.8333, 0.3333, 0.0675], ["C", 0.0, 0.6667, 0.0675], ["C", 0.0, 0.1667, 0.0675], ["Si", 0.1667, 0.5, 0.1082], ["Si", 0.3333, 0.8333, 0.1082], ["Si", 0.1667, 1.0, 0.1082], ["Si", 0.3333, 0.3333, 0.1082], ["Si", 0.5, 0.6667, 0.1082], ["Si", 0.5, 0.1667, 0.1082], ["Si", 0.6667, 0.5, 0.1082], ["Si", 0.8333, 0.8333, 0.1082], ["Si", 0.6667, 1.0, 0.1082], ["Si", 0.8333, 0.3333, 0.1082], ["Si", 0.0, 0.6667, 0.1082], ["Si", 0.0, 0.1667, 0.1082], ["C", 0.1667, 0.6667, 0.1218], ["C", 0.3333, 0.0, 0.1218], ["C", 0.1667, 0.1667, 0.1218], ["C", 0.3333, 0.5, 0.1218], ["C", 0.5, 0.8333, 0.1218], ["C", 0.5, 0.3333, 0.1218], ["C", 0.6667, 0.6667, 0.1218], ["C", 0.8333, 0.0, 0.1218], ["C", 0.6667, 0.1667, 0.1218], ["C", 0.8333, 0.5, 0.1218], ["C", 0.0, 0.8333, 0.1218], ["C", 0.0, 0.3333, 0.1218], ["Si", 0.1667, 0.6667, 0.1624], ["Si", 0.3333, 0.0, 0.1624], ["Si", 0.1667, 0.1667, 0.1624], ["Si", 0.3333, 0.5, 0.1624], ["Si", 0.5, 0.8333, 0.1624], ["Si", 0.5, 0.3333, 0.1624], ["Si", 0.6667, 0.6667, 0.1624], ["Si", 0.8333, 0.0, 0.1624], ["Si", 0.6667, 0.1667, 0.1624], ["Si", 0.8333, 0.5, 0.1624], ["Si", 0.0, 0.8333, 0.1624], ["Si", 0.0, 0.3333, 0.1624], ["C", 1.0, 0.5, 0.1758], ["C", 0.1667, 0.8333, 0.1758], ["C", 0.0, 0.0, 0.1758], ["C", 0.1667, 0.3333, 0.1758], ["C", 0.3333, 0.6667, 0.1758], ["C", 0.3333, 0.1667, 0.1758], ["C", 0.5, 0.5, 0.1758], ["C", 0.6667, 0.8333, 0.1758], ["C", 0.5, 1.0, 0.1758], ["C", 0.6667, 0.3333, 0.1758], ["C", 0.8333, 0.6667, 0.1758], ["C", 0.8333, 0.1667, 0.1758], ["Si", 1.0, 0.5, 0.2165], ["Si", 0.1667, 0.8333, 0.2165], ["Si", 0.0, 0.0, 0.2165], ["Si", 0.1667, 0.3333, 0.2165], ["Si", 0.3333, 0.6667, 0.2165], ["Si", 0.3333, 0.1667, 0.2165], ["Si", 0.5, 0.5, 0.2165], ["Si", 0.6667, 0.8333, 0.2165], ["Si", 0.5, 1.0, 0.2165], ["Si", 0.6667, 0.3333, 0.2165], ["Si", 0.8333, 0.6667, 0.2165], ["Si", 0.8333, 0.1667, 0.2165], ["C", 0.1667, 0.6667, 0.23], ["C", 0.3333, 0.0, 0.23], ["C", 0.1667, 0.1667, 0.23], ["C", 0.3333, 0.5, 0.23], ["C", 0.5, 0.8333, 0.23], ["C", 0.5, 0.3333, 0.23], ["C", 0.6667, 0.6667, 0.23], ["C", 0.8333, 0.0, 0.23], ["C", 0.6667, 0.1667, 0.23], ["C", 0.8333, 0.5, 0.23], ["C", 0.0, 0.8333, 0.23], ["C", 0.0, 0.3333, 0.23], ["H", 0.1667, 0.6667, 0.253], ["H", 0.3333, 0.0, 0.253], ["H", 0.1667, 0.1667, 0.253], ["H", 0.3333, 0.5, 0.253], ["H", 0.5, 0.8333, 0.253], ["H", 0.5, 0.3333, 0.253], ["H", 0.6667, 0.6667, 0.253], ["H", 0.8333, 0.0, 0.253], ["H", 0.6667, 0.1667, 0.253], ["H", 0.8333, 0.5, 0.253], ["H", 0.0, 0.8333, 0.253], ["H", 0.0, 0.3333, 0.253], ["O", 0.2915, 0.4034, 0.9081], ["Si", 0.035, 0.1466, 0.7391], ["Si", 0.6643, 0.7274, 0.8746], ["Si", 0.7592, 0.4806, 0.7816], ["Si", 0.9757, 0.7598, 0.7536], ["O", 0.5027, 0.0415, 0.6236], ["O", 0.3099, 0.409, 0.7669], ["O", 0.2933, 0.9027, 0.9234], ["O", 0.02, 0.2465, 0.9209], ["O", 0.1051, 0.7953, 0.7309], ["O", 0.1705, 0.3065, 0.624], ["Si", 0.7697, 0.7347, 0.7059], ["O", 0.7544, 0.5697, 0.8108], ["O", 0.9315, 0.2434, 0.8357], ["Si", 0.1568, 0.2446, 0.9029], ["Mg", 0.6361, 0.2643, 0.883], ["Si", 0.1018, 0.3417, 0.8441], ["O", 0.5134, 0.3053, 0.6634], ["O", 0.776, 0.677, 0.8641], ["Si", 0.8158, 0.5808, 0.8432], ["O", 0.6612, 0.5566, 0.7029], ["O", 0.631, 0.9756, 0.9083], ["O", 0.613, 0.0319, 0.7138], ["O", 0.361, 0.1696, 0.9644], ["O", 0.4389, 0.049, 0.6722], ["Mg", 0.8415, 0.9195, 0.6489], ["O", 0.9024, 0.5526, 0.6683], ["O", 0.635, 0.1091, 0.8597], ["O", 0.6616, 0.8545, 0.9615], ["O", 0.6784, 0.821, 0.7076], ["O", 0.3447, 0.6922, 0.6231], ["Si", 0.2768, 0.8848, 0.7373], ["O", 0.8113, 0.051, 0.6752], ["Si", 0.2984, 0.4117, 0.732], ["O", 0.4425, 0.7261, 0.9238], ["O", 0.0983, 0.226, 0.8698], ["O", 0.6992, 0.7707, 0.9093], ["O", 0.507, 0.6062, 0.868], ["O", 0.1583, 0.1372, 0.67], ["O", 0.1755, 0.8948, 0.8746], ["Si", 0.6196, 0.8412, 0.9273], ["O", 0.496, 0.5103, 0.9653], ["Si", 0.5481, 0.1909, 0.6478], ["Mg", 0.3345, 0.5791, 0.8834], ["Mg", 0.3498, 0.5079, 0.9435], ["O", 0.0381, 0.8788, 0.7794], ["O", 0.9996, 0.6884, 0.8439], ["O", 0.8601, 0.1748, 0.9663], ["O", 0.9976, 0.9763, 0.966], ["Si", 0.1737, 0.1648, 0.6372], ["O", 0.3678, 0.0424, 0.7213], ["O", 0.5202, 0.5222, 0.6259], ["Si", 0.2958, 0.7498, 0.93], ["Si", 0.5775, 0.9478, 0.8732], ["O", 0.1153, 0.0609, 0.7313], ["O", 0.6358, 0.458, 0.757], ["O", 0.1659, 0.5036, 0.8557], ["Si", 0.018, 0.5029, 0.6615], ["O", 0.5056, 0.0321, 0.9643], ["O", 0.8391, 0.1614, 0.6245], ["O", 0.2028, 0.3332, 0.8189], ["O", 0.3037, 0.9319, 0.7708], ["Si", 0.9913, 0.8286, 0.954], ["Si", 0.3206, 0.6758, 0.6985], ["Mg", 0.987, 0.747, 0.6519], ["Si", 0.5253, 0.1108, 0.7032], ["O", 0.2644, 0.154, 0.7898], ["O", 0.1689, 0.8322, 0.6271], ["O", 0.0184, 0.019, 0.6234], ["O", 0.6697, 0.837, 0.6249], ["O", 0.0192, 0.8405, 0.9202], ["O", 0.7642, 0.4196, 0.8561], ["O", 0.9952, 0.4527, 0.9629], ["Si", 0.5084, 0.1786, 0.9496], ["O", 0.9728, 0.3369, 0.6697], ["O", 0.046, 0.1855, 0.7736], ["O", 0.8487, 0.7664, 0.7364], ["O", 0.4049, 0.3477, 0.721], ["O", 0.6487, 0.3156, 0.9655], ["O", 0.985, 0.943, 0.8431], ["Si", 0.1807, 0.9494, 0.9074], ["O", 0.8677, 0.7981, 0.6773], ["O", 0.1317, 0.3063, 0.7231], ["O", 0.1288, 0.8195, 0.9677], ["O", 0.3091, 0.1582, 0.6219], ["Mg", 0.2656, 0.1437, 0.7026], ["O", 0.5248, 0.2011, 0.9162], ["Si", 0.2069, 0.2704, 0.7878], ["O", 0.7475, 0.3348, 0.7923], ["Mg", 0.1872, 0.7004, 0.8662], ["O", 0.213, 0.9301, 0.822], ["O", 0.8453, 0.688, 0.9654], ["O", 0.0302, 0.5089, 0.6259], ["Mg", 0.4931, 0.6751, 0.6434], ["O", 0.3523, 0.5599, 0.7149], ["Mg", 0.6811, 0.49, 0.6494], ["Si", 0.0804, 0.8715, 0.8447], ["O", 0.6918, 0.2057, 0.6661], ["O", 0.1918, 0.1102, 0.9087], ["O", 0.6627, 0.3235, 0.6225], ["Mg", 0.359, 0.8593, 0.6467], ["O", 0.6961, 0.8927, 0.8611], ["O", 0.3327, 0.7811, 0.725], ["O", 0.1663, 0.6063, 0.6803], ["O", 0.1632, 0.3462, 0.9664], ["Mg", 0.8985, 0.0533, 0.8506], ["Si", 0.0037, 0.3074, 0.9518], ["Si", 0.583, 0.4113, 0.7241], ["O", 0.8288, 0.672, 0.6244], ["Mg", 0.7655, 0.2672, 0.8287], ["O", 0.8658, 0.0769, 0.7307], ["Si", 0.8318, 0.1961, 0.658], ["Si", 0.7385, 0.9935, 0.708], ["O", 0.9133, 0.5981, 0.7663], ["Si", 0.206, 0.9808, 0.7895], ["O", 0.1889, 0.6329, 0.9074], ["O", 0.6062, 0.2773, 0.7152], ["O", 0.4125, 0.8221, 0.8691], ["O", 0.4398, 0.7649, 0.6745], ["O", 0.2932, 0.6808, 0.9636]]}, "structure_after_r2scan": {"lattice_angstrom": [[9.228, 5.328, 0.0], [-9.228, 5.328, 0.0], [0.0, 0.0, 46.529]], "sites_fractional": [["Si", 0.0065, 0.5009, 0.5908], ["Si", 0.1666, 0.8318, 0.5912], ["Si", 0.0023, 0.001, 0.5871], ["Si", 0.1693, 0.3314, 0.589], ["Si", 0.3343, 0.6708, 0.5886], ["Si", 0.3311, 0.1648, 0.5869], ["Si", 0.5038, 0.5025, 0.5908], ["Si", 0.6668, 0.8331, 0.5894], ["Si", 0.5022, 0.0074, 0.5881], ["Si", 0.6677, 0.3312, 0.588], ["Si", 0.8317, 0.6671, 0.5896], ["Si", 0.8345, 0.1659, 0.5888], ["C", 0.1664, 0.6674, 0.5758], ["C", 0.3317, 0.9981, 0.5753], ["C", 0.1666, 0.1667, 0.5737], ["C", 0.335, 0.501, 0.5766], ["C", 0.5028, 0.8385, 0.5757], ["C", 0.5006, 0.3337, 0.5759], ["C", 0.667, 0.6672, 0.5752], ["C", 0.8342, 0.9998, 0.5757], ["C", 0.6703, 0.1677, 0.5747], ["C", 0.8366, 0.5004, 0.577], ["C", 0.0012, 0.833, 0.5763], ["C", 0.002, 0.3331, 0.5766], ["Si", 0.1662, 0.6668, 0.5353], ["Si", 0.3323, 0.9986, 0.5348], ["Si", 0.1665, 0.1667, 0.534], ["Si", 0.3337, 0.5, 0.5355], ["Si", 0.5007, 0.8345, 0.5351], ["Si", 0.5001, 0.334, 0.5351], ["Si", 0.6664, 0.6666, 0.5351], ["Si", 0.8331, 0.9996, 0.5349], ["Si", 0.6674, 0.1666, 0.5345], ["Si", 0.8343, 0.5002, 0.5356], ["Si", 0.0004, 0.8329, 0.5352], ["Si", 0.0004, 0.3336, 0.5353], ["C", 0.1667, 0.5, 0.5214], ["C", 0.3333, 0.8333, 0.5214], ["C", 0.1667, 1.0, 0.5214], ["C", 0.3333, 0.3333, 0.5214], ["C", 0.5, 0.6667, 0.5214], ["C", 0.5, 0.1667, 0.5214], ["C", 0.6667, 0.5, 0.5214], ["C", 0.8333, 0.8333, 0.5214], ["C", 0.6667, 1.0, 0.5214], ["C", 0.8333, 0.3333, 0.5214], ["C", 0.0, 0.6667, 0.5214], ["C", 0.0, 0.1667, 0.5214], ["Si", 0.1667, 0.5, 0.4807], ["Si", 0.3333, 0.8333, 0.4807], ["Si", 0.1667, 1.0, 0.4807], ["Si", 0.3333, 0.3333, 0.4807], ["Si", 0.5, 0.6667, 0.4807], ["Si", 0.5, 0.1667, 0.4807], ["Si", 0.6667, 0.5, 0.4807], ["Si", 0.8333, 0.8333, 0.4807], ["Si", 0.6667, 1.0, 0.4807], ["Si", 0.8333, 0.3333, 0.4807], ["Si", 0.0, 0.6667, 0.4807], ["Si", 0.0, 0.1667, 0.4807], ["C", 0.1667, 0.6667, 0.4672], ["C", 0.3333, 0.0, 0.4672], ["C", 0.1667, 0.1667, 0.4672], ["C", 0.3333, 0.5, 0.4672], ["C", 0.5, 0.8333, 0.4672], ["C", 0.5, 0.3333, 0.4672], ["C", 0.6667, 0.6667, 0.4672], ["C", 0.8333, 0.0, 0.4672], ["C", 0.6667, 0.1667, 0.4672], ["C", 0.8333, 0.5, 0.4672], ["C", 0.0, 0.8333, 0.4672], ["C", 0.0, 0.3333, 0.4672], ["Si", 0.1667, 0.6667, 0.4266], ["Si", 0.3333, 0.0, 0.4266], ["Si", 0.1667, 0.1667, 0.4266], ["Si", 0.3333, 0.5, 0.4266], ["Si", 0.5, 0.8333, 0.4266], ["Si", 0.5, 0.3333, 0.4266], ["Si", 0.6667, 0.6667, 0.4266], ["Si", 0.8333, 0.0, 0.4266], ["Si", 0.6667, 0.1667, 0.4266], ["Si", 0.8333, 0.5, 0.4266], ["Si", 0.0, 0.8333, 0.4266], ["Si", 0.0, 0.3333, 0.4266], ["C", 1.0, 0.5, 0.4132], ["C", 0.1667, 0.8333, 0.4132], ["C", 0.0, 0.0, 0.4132], ["C", 0.1667, 0.3333, 0.4132], ["C", 0.3333, 0.6667, 0.4132], ["C", 0.3333, 0.1667, 0.4132], ["C", 0.5, 0.5, 0.4132], ["C", 0.6667, 0.8333, 0.4132], ["C", 0.5, 1.0, 0.4132], ["C", 0.6667, 0.3333, 0.4132], ["C", 0.8333, 0.6667, 0.4132], ["C", 0.8333, 0.1667, 0.4132], ["Si", 1.0, 0.5, 0.3725], ["Si", 0.1667, 0.8333, 0.3725], ["Si", 0.0, 0.0, 0.3725], ["Si", 0.1667, 0.3333, 0.3725], ["Si", 0.3333, 0.6667, 0.3725], ["Si", 0.3333, 0.1667, 0.3725], ["Si", 0.5, 0.5, 0.3725], ["Si", 0.6667, 0.8333, 0.3725], ["Si", 0.5, 1.0, 0.3725], ["Si", 0.6667, 0.3333, 0.3725], ["Si", 0.8333, 0.6667, 0.3725], ["Si", 0.8333, 0.1667, 0.3725], ["C", 0.1667, 0.6667, 0.359], ["C", 0.3333, 0.0, 0.359], ["C", 0.1667, 0.1667, 0.359], ["C", 0.3333, 0.5, 0.359], ["C", 0.5, 0.8333, 0.359], ["C", 0.5, 0.3333, 0.359], ["C", 0.6667, 0.6667, 0.359], ["C", 0.8333, 0.0, 0.359], ["C", 0.6667, 0.1667, 0.359], ["C", 0.8333, 0.5, 0.359], ["C", 0.0, 0.8333, 0.359], ["C", 0.0, 0.3333, 0.359], ["H", 0.1667, 0.6667, 0.336], ["H", 0.3333, 0.0, 0.336], ["H", 0.1667, 0.1667, 0.336], ["H", 0.3333, 0.5, 0.336], ["H", 0.5, 0.8333, 0.336], ["H", 0.5, 0.3333, 0.336], ["H", 0.6667, 0.6667, 0.336], ["H", 0.8333, 0.0, 0.336], ["H", 0.6667, 0.1667, 0.336], ["H", 0.8333, 0.5, 0.336], ["H", 0.0, 0.8333, 0.336], ["H", 0.0, 0.3333, 0.336], ["Si", 0.9972, 0.4906, 0.9981], ["Si", 0.1603, 0.831, 0.0023], ["Si", 0.9982, 0.9971, 0.0009], ["Si", 0.1689, 0.3356, 0.0022], ["Si", 0.3252, 0.6714, 0.9989], ["Si", 0.3372, 0.1673, 0.9994], ["Si", 0.5005, 0.5019, 0.9992], ["Si", 0.6643, 0.834, 0.9974], ["Si", 0.5003, 0.0043, 0.9994], ["Si", 0.664, 0.332, 0.0001], ["Si", 0.831, 0.6666, 0.0006], ["Si", 0.8344, 0.1652, 0.0012], ["C", 0.1592, 0.6622, 0.0134], ["C", 0.3315, 0.9983, 0.0136], ["C", 0.168, 0.1663, 0.0125], ["C", 0.3332, 0.5056, 0.0129], ["C", 0.4978, 0.8344, 0.0113], ["C", 0.4995, 0.3346, 0.0139], ["C", 0.666, 0.6693, 0.0127], ["C", 0.8305, 0.9969, 0.013], ["C", 0.668, 0.1669, 0.0137], ["C", 0.8334, 0.4985, 0.0117], ["C", 0.9963, 0.8324, 0.0156], ["C", 0.0, 0.3314, 0.0148], ["Si", 0.1648, 0.6649, 0.0541], ["Si", 0.3333, 1.0, 0.0541], ["Si", 0.1673, 0.1663, 0.0539], ["Si", 0.3336, 0.5018, 0.0538], ["Si", 0.4996, 0.8333, 0.0533], ["Si", 0.4999, 0.3336, 0.054], ["Si", 0.6667, 0.6677, 0.0536], ["Si", 0.8322, 0.9986, 0.0539], ["Si", 0.6668, 0.1665, 0.0541], ["Si", 0.8337, 0.4996, 0.0535], ["Si", 0.9989, 0.8331, 0.055], ["Si", 0.9999, 0.3334, 0.0547], ["C", 0.1667, 0.5, 0.0675], ["C", 0.3333, 0.8333, 0.0675], ["C", 0.1667, 1.0, 0.0675], ["C", 0.3333, 0.3333, 0.0675], ["C", 0.5, 0.6667, 0.0675], ["C", 0.5, 0.1667, 0.0675], ["C", 0.6667, 0.5, 0.0675], ["C", 0.8333, 0.8333, 0.0675], ["C", 0.6667, 1.0, 0.0675], ["C", 0.8333, 0.3333, 0.0675], ["C", 0.0, 0.6667, 0.0675], ["C", 0.0, 0.1667, 0.0675], ["Si", 0.1667, 0.5, 0.1082], ["Si", 0.3333, 0.8333, 0.1082], ["Si", 0.1667, 1.0, 0.1082], ["Si", 0.3333, 0.3333, 0.1082], ["Si", 0.5, 0.6667, 0.1082], ["Si", 0.5, 0.1667, 0.1082], ["Si", 0.6667, 0.5, 0.1082], ["Si", 0.8333, 0.8333, 0.1082], ["Si", 0.6667, 1.0, 0.1082], ["Si", 0.8333, 0.3333, 0.1082], ["Si", 0.0, 0.6667, 0.1082], ["Si", 0.0, 0.1667, 0.1082], ["C", 0.1667, 0.6667, 0.1218], ["C", 0.3333, 0.0, 0.1218], ["C", 0.1667, 0.1667, 0.1218], ["C", 0.3333, 0.5, 0.1218], ["C", 0.5, 0.8333, 0.1218], ["C", 0.5, 0.3333, 0.1218], ["C", 0.6667, 0.6667, 0.1218], ["C", 0.8333, 0.0, 0.1218], ["C", 0.6667, 0.1667, 0.1218], ["C", 0.8333, 0.5, 0.1218], ["C", 0.0, 0.8333, 0.1218], ["C", 0.0, 0.3333, 0.1218], ["Si", 0.1667, 0.6667, 0.1624], ["Si", 0.3333, 0.0, 0.1624], ["Si", 0.1667, 0.1667, 0.1624], ["Si", 0.3333, 0.5, 0.1624], ["Si", 0.5, 0.8333, 0.1624], ["Si", 0.5, 0.3333, 0.1624], ["Si", 0.6667, 0.6667, 0.1624], ["Si", 0.8333, 0.0, 0.1624], ["Si", 0.6667, 0.1667, 0.1624], ["Si", 0.8333, 0.5, 0.1624], ["Si", 0.0, 0.8333, 0.1624], ["Si", 0.0, 0.3333, 0.1624], ["C", 1.0, 0.5, 0.1758], ["C", 0.1667, 0.8333, 0.1758], ["C", 0.0, 0.0, 0.1758], ["C", 0.1667, 0.3333, 0.1758], ["C", 0.3333, 0.6667, 0.1758], ["C", 0.3333, 0.1667, 0.1758], ["C", 0.5, 0.5, 0.1758], ["C", 0.6667, 0.8333, 0.1758], ["C", 0.5, 1.0, 0.1758], ["C", 0.6667, 0.3333, 0.1758], ["C", 0.8333, 0.6667, 0.1758], ["C", 0.8333, 0.1667, 0.1758], ["Si", 1.0, 0.5, 0.2165], ["Si", 0.1667, 0.8333, 0.2165], ["Si", 0.0, 0.0, 0.2165], ["Si", 0.1667, 0.3333, 0.2165], ["Si", 0.3333, 0.6667, 0.2165], ["Si", 0.3333, 0.1667, 0.2165], ["Si", 0.5, 0.5, 0.2165], ["Si", 0.6667, 0.8333, 0.2165], ["Si", 0.5, 1.0, 0.2165], ["Si", 0.6667, 0.3333, 0.2165], ["Si", 0.8333, 0.6667, 0.2165], ["Si", 0.8333, 0.1667, 0.2165], ["C", 0.1667, 0.6667, 0.23], ["C", 0.3333, 0.0, 0.23], ["C", 0.1667, 0.1667, 0.23], ["C", 0.3333, 0.5, 0.23], ["C", 0.5, 0.8333, 0.23], ["C", 0.5, 0.3333, 0.23], ["C", 0.6667, 0.6667, 0.23], ["C", 0.8333, 0.0, 0.23], ["C", 0.6667, 0.1667, 0.23], ["C", 0.8333, 0.5, 0.23], ["C", 0.0, 0.8333, 0.23], ["C", 0.0, 0.3333, 0.23], ["H", 0.1667, 0.6667, 0.253], ["H", 0.3333, 0.0, 0.253], ["H", 0.1667, 0.1667, 0.253], ["H", 0.3333, 0.5, 0.253], ["H", 0.5, 0.8333, 0.253], ["H", 0.5, 0.3333, 0.253], ["H", 0.6667, 0.6667, 0.253], ["H", 0.8333, 0.0, 0.253], ["H", 0.6667, 0.1667, 0.253], ["H", 0.8333, 0.5, 0.253], ["H", 0.0, 0.8333, 0.253], ["H", 0.0, 0.3333, 0.253], ["O", 0.2954, 0.3929, 0.9078], ["Si", 0.0349, 0.13, 0.7385], ["Si", 0.6685, 0.7158, 0.8752], ["Si", 0.7609, 0.4683, 0.782], ["Si", 0.9771, 0.7468, 0.7537], ["O", 0.499, 0.0349, 0.6234], ["O", 0.3068, 0.3936, 0.7667], ["O", 0.2947, 0.8915, 0.923], ["O", 0.0235, 0.2421, 0.9208], ["O", 0.1065, 0.7823, 0.731], ["O", 0.1703, 0.3028, 0.624], ["Si", 0.7688, 0.7204, 0.7063], ["O", 0.7568, 0.5581, 0.8112], ["O", 0.9332, 0.2314, 0.8359], ["Si", 0.1589, 0.2352, 0.9031], ["Mg", 0.6352, 0.2522, 0.883], ["Si", 0.1038, 0.3289, 0.8441], ["O", 0.5109, 0.2962, 0.6635], ["O", 0.7822, 0.6682, 0.8645], ["Si", 0.8184, 0.5691, 0.8436], ["O", 0.6611, 0.5429, 0.7035], ["O", 0.6332, 0.964, 0.9084], ["O", 0.6111, 0.0161, 0.7132], ["O", 0.3617, 0.1679, 0.9644], ["O", 0.4297, 0.0387, 0.6719], ["Mg", 0.8389, 0.9017, 0.6484], ["O", 0.8985, 0.5392, 0.668], ["O", 0.635, 0.0955, 0.86], ["O", 0.6638, 0.8495, 0.9617], ["O", 0.6759, 0.8051, 0.7077], ["O", 0.3444, 0.689, 0.6229], ["Si", 0.2787, 0.8719, 0.7373], ["O", 0.8067, 0.0355, 0.6746], ["Si", 0.2965, 0.3966, 0.7318], ["O", 0.4449, 0.7148, 0.9241], ["O", 0.1007, 0.215, 0.8699], ["O", 0.7015, 0.7594, 0.9099], ["O", 0.5123, 0.5932, 0.8683], ["O", 0.1595, 0.1337, 0.6702], ["O", 0.177, 0.8824, 0.8748], ["Si", 0.6217, 0.8303, 0.9278], ["O", 0.4995, 0.5084, 0.9653], ["Si", 0.5424, 0.1804, 0.6474], ["Mg", 0.3396, 0.5692, 0.883], ["Mg", 0.3514, 0.4972, 0.9432], ["O", 0.0402, 0.8649, 0.7796], ["O", 0.0022, 0.6759, 0.8439], ["O", 0.8618, 0.1727, 0.9661], ["O", 0.9976, 0.9742, 0.9657], ["Si", 0.1721, 0.1608, 0.6374], ["O", 0.3707, 0.0282, 0.7211], ["O", 0.5186, 0.5161, 0.6257], ["Si", 0.2985, 0.7397, 0.9298], ["Si", 0.58, 0.9347, 0.8736], ["O", 0.1146, 0.0444, 0.73], ["O", 0.636, 0.4437, 0.7576], ["O", 0.1708, 0.4919, 0.8553], ["Si", 0.0144, 0.4898, 0.6613], ["O", 0.506, 0.0299, 0.9644], ["O", 0.8312, 0.1558, 0.6243], ["O", 0.2013, 0.3158, 0.8187], ["O", 0.3052, 0.9172, 0.7709], ["Si", 0.9926, 0.8268, 0.9539], ["Si", 0.318, 0.6614, 0.6984], ["Mg", 0.9858, 0.7339, 0.6517], ["Si", 0.5282, 0.0995, 0.7022], ["O", 0.2659, 0.1395, 0.7896], ["O", 0.1661, 0.8263, 0.6268], ["O", 0.0163, 0.0165, 0.6235], ["O", 0.6673, 0.8317, 0.6246], ["O", 0.0198, 0.8331, 0.9201], ["O", 0.7662, 0.4077, 0.8564], ["O", 0.9964, 0.4501, 0.9626], ["Si", 0.5088, 0.1756, 0.9498], ["O", 0.9651, 0.3231, 0.6696], ["O", 0.0455, 0.1667, 0.7731], ["O", 0.8498, 0.7537, 0.7366], ["O", 0.4053, 0.3346, 0.7212], ["O", 0.6491, 0.3138, 0.9653], ["O", 0.9901, 0.9332, 0.8427], ["Si", 0.1823, 0.9391, 0.9074], ["O", 0.8657, 0.7835, 0.6776], ["O", 0.1303, 0.2905, 0.7228], ["O", 0.131, 0.8207, 0.9677], ["O", 0.3064, 0.1524, 0.6219], ["Mg", 0.2685, 0.1304, 0.7018], ["O", 0.5224, 0.192, 0.9163], ["Si", 0.2055, 0.2538, 0.7875], ["O", 0.7504, 0.3231, 0.7926], ["Mg", 0.1892, 0.6869, 0.8663], ["O", 0.2165, 0.9168, 0.8222], ["O", 0.8469, 0.6861, 0.9653], ["O", 0.0298, 0.5017, 0.6258], ["Mg", 0.491, 0.669, 0.643], ["O", 0.3491, 0.5435, 0.7141], ["Mg", 0.6761, 0.482, 0.6492], ["Si", 0.0833, 0.8592, 0.8447], ["O", 0.6807, 0.1856, 0.6672], ["O", 0.1935, 0.1001, 0.9084], ["O", 0.6614, 0.3155, 0.623], ["Mg", 0.3544, 0.8508, 0.6468], ["O", 0.6992, 0.8804, 0.8615], ["O", 0.3305, 0.7644, 0.7252], ["O", 0.1637, 0.5929, 0.68], ["O", 0.1643, 0.3436, 0.9662], ["Mg", 0.901, 0.041, 0.8505], ["Si", 0.0053, 0.3047, 0.9516], ["Si", 0.5829, 0.3974, 0.7247], ["O", 0.8275, 0.6697, 0.6245], ["Mg", 0.7661, 0.2533, 0.8289], ["O", 0.8653, 0.0613, 0.7301], ["Si", 0.8243, 0.1812, 0.6581], ["Si", 0.7366, 0.9777, 0.7077], ["O", 0.914, 0.5849, 0.7664], ["Si", 0.2081, 0.9666, 0.7897], ["O", 0.1926, 0.6208, 0.9074], ["O", 0.6063, 0.2642, 0.7154], ["O", 0.4157, 0.8074, 0.8693], ["O", 0.4368, 0.7547, 0.6746], ["O", 0.2945, 0.6786, 0.9636]]}, "definitions": "The barrier for holes is the channel's valence edge less the insulator's, and that for electrons is the insulator's conduction edge less the channel's. By our own rule, the glass's valence edge passes over one filled level for every 20 anions, which in oxides usually puts it 0.2 to 0.7 eV under the highest, and with nitrogen can put it further. Its conduction edge passes over up to as many empty levels that are spread over fewer than ten atoms.", "run_times": ["r²SCAN and HSE06 on the channel's crystal (8 atoms): 8 s on 16 vCPUs (Intel Xeon).", "melt, quench and vibrations of the glass with PET-MAD, 6 runs (119 atoms): 2,478 to 2,575 s each on 4 vCPUs (AMD EPYC).", "r²SCAN relaxation of the glass in the DFT code, 6 runs (119 atoms): 84 to 289 s each on 16 vCPUs (AMD EPYC).", "levels of the glass in the DFT code, once with HSE06 and twice with dielectric-dependent PBE0, 6 runs (119 atoms): 257 to 471 s each on 16 vCPUs (AMD EPYC, Intel Xeon).", "melt and quench of the insulator on the channel with PET-MAD, 10 runs (288 atoms): 910 to 1,775 s each on 16 vCPUs (AMD EPYC, Intel Xeon).", "r²SCAN relaxation of the stack in the DFT code, 10 runs (384 atoms): 166 to 439 s each on 16 vCPUs (AMD EPYC, Intel Xeon)."]}